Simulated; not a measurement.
{"formula": "MgSnSb2", "space_group": "I-42d", "property": "point defect", "of": {"defect": "O on Sb's site"}, "method": {"name": "r²SCAN+rVV10 supercell at one k-point, searched from several starting structures in PBEsol, corrected for its size, and set against HSE06's band edges", "program": "VASP 6.6.1, with our DFT code for the band edges and the permittivity, and pydefect 0.10.1 for the correction", "known_error": "Twenty donors' levels were 0.15 eV from measured ones on average, but the seven deeper than 0.1 eV were 0.4 off and the worst 1.4; formation energies were 0.5 eV off for Schottky and Frenkel pairs, nearly all in halides, and a like calculation of neutral oxygen vacancies was 0.8 eV off."}, "notes": ["Charges from +1 to −1 were calculated, in a supercell of 48 atoms whose images lie 12.2 Å apart. There, at one mean-value k-point, away from Γ, VASP relaxed eleven defect structures with PBEsol, and then, with r²SCAN+rVV10, the best at each charge that the defect held. A relaxation stops, often at its first step in the second functional, once it is predicted to gain under 4 meV more in the first or 8 meV in the second, and that gain is counted. One that runs out of steps may have up to 50 meV left. The size correction (after Kumagai and Oba) uses a static permittivity of 13.3 to 14.1 by axis.", "O₂ is taken as no richer than at 1000 K and 1 bar, and all else is at 0 K.", "The remaining notes are on the crystal's structure and ground state.", "Without spin–orbit coupling, a narrow gap in r²SCAN+rVV10 of a compound of Sb, Te, Hg or Tl can be too wide as well as too narrow.", "With spin–orbit coupling a gap in r²SCAN+rVV10 is usually too narrow, so it needn't be nearer the real one than the gap without."], "caution": "Some of these results are doubtful; see the notes after them.", "structure": {"cell": {"a": 6.538, "c": 12.842}, "sites": [["Mg", "4a", 0, 0, 0], ["Sn", "4b", 0, 0, 0.5], ["Sb", "8d", 0.249, 0.25, 0.125]], "relaxed_in": "r²SCAN+rVV10", "starting_structure": "a calculated one, made by putting other elements into a structure from the Materials Project or the Crystallography Open Database and relaxing it with the learned potential PET-OMat"}, "values": {"host_band_gap_eV": 1.02, "stable_charges": [1, 0, -1], "transition_levels": [{"charges": "+1/0", "above_valence_band_eV": 0.18, "below_conduction_band_eV": 0.85}, {"charges": "0/-1", "above_valence_band_eV": 0.33, "below_conduction_band_eV": 0.7}], "formation_energy_with_fermi_level_at_valence_band_top_eV": {"+1": 2.96, "0": 3.14, "-1": 3.47}, "formation_energy_with_fermi_level_in_mid_gap_eV": 2.95, "growth_for_these_energies": {"favours_the_defect": "most", "chemical_potentials_from_elements_at_0_K_eV": {"O": -5.23, "Sb": 0.0}, "in_equilibrium_with": ["the phases into which the crystal would decompose, in its place", "elemental Sb", "solid Mg₃Sb₂ from the Materials Project", "solid MgO from the Materials Project"]}, "unpaired_electrons": {"+1": 0, "0": 1, "-1": 0}, "capture_of_a_carrier": {"charge_before": 0, "captures": "electron", "zero_phonon_line_eV": 0.7, "relaxation_energy_eV": 0.31, "mean_phonon_energy_meV": 16, "huang_rhys_factor": 19.3, "classical_barrier_to_nonradiative_capture_eV": 0.12, "emission_peak_if_radiative_eV": 0.39, "emission_width_at_300_K_eV": 0.31}}, "ground_state": {"method": "r²SCAN+rVV10", "program": "our DFT code", "energy_above_hull_meV_per_atom": 22, "magnetic_order": "none"}, "notes_on_the_results": {"notes": ["Aligned by the mean electrostatic potential, HSE06's valence-band top lies 0.16 eV below r²SCAN+rVV10's, and its conduction-band bottom 0.08 eV above r²SCAN+rVV10's, whose gap is 0.78 eV with the supercell's settings. These values leave out spin–orbit coupling, which narrows the ground state's gap by 0.18 eV. Unless it is said below, a deep level stays put while those edges move, so its depth changes by that edge's shift.", "At a charge of +1, it has 2 Mg at 1.98 Å and 1 Sn at 2.10 Å, where Sb had 2 Mg at 2.81 Å and 2 Sn at 2.82 Å (of which 1 Sn is now 4.22 Å away), and lies 0.8 Å off the site, and 2 Mg atoms have moved 0.8 Å towards the defect's site. At a charge of 0, with one unpaired electron and 38% of the atoms' spin on one Sn, it has 2 Mg at 1.98 Å and 1 Sn at 2.10 Å, where Sb had 2 Mg at 2.81 Å and 2 Sn at 2.82 Å (of which 1 Sn is now 3.60 Å away), and lies 0.8 Å off the site, and 2 Mg atoms have moved 0.8 Å towards the defect's site. At a charge of −1, it has 2 Mg at 1.97 Å and 1 Sn at 2.08 Å, where Sb had 2 Mg at 2.81 Å and 2 Sn at 2.82 Å (of which 1 Sn is now 3.38 Å away), and lies 1.0 Å off the site, and 2 Mg atoms have moved 0.8 to 0.9 Å towards the defect's site.", "These energies put the crystal 22 meV per atom above its competing phases of other formulas, which is within the functional's error, so it is taken as level with them, which narrows the chemical potentials' range or fixes them.", "At a charge of 0 the defect can capture an electron from the conduction-band bottom, which frees 0.70 eV. The atoms then move, by 5.7 amu^½ Å in mass-weighted distance, and give 0.31 eV to phonons, so the emission peaks at 0.39 eV. Of that relaxation, 0.03 eV is the correction for the cell's size, mostly for the ions' polarisation beyond it. The motion and its forces are only those within the cell. By the forces that set off that motion, the phonons' mean energy is 16 meV, and so the Huang–Rhys factor is 19. That makes the band 0.17 eV wide at half its height in the cold, and 0.31 eV at 300 K. The two states' parabolas cross 0.12 eV up, which is the classical barrier to capture without light. Any error in HSE06's gap passes into these energies. Stiff modes rule the phonons' mean energy, so the Huang–Rhys factor is a lower bound. In our tests in GaN, this method's emission peaks were 0.15 to 0.9 eV too low.", "The charge 0 is stable by only 0.07 eV, which is within this method's error, so it may not be stable at all. Only the nearest neighbours are listed, so longer bonds may be left out."]}, "run_times": {"this_property": ["Our DFT code, r²SCAN single point, 2 runs (8 atoms): 6 s (32 k-points) and 10 s (147 k-points) on 4 vCPUs.", "Our DFT code, r²SCAN single point with band energies, 3 runs (8 atoms, 75 k-points): from 5 s (bands at 4 k-points) to 23 s (bands at 61 k-points) on 4 vCPUs, summing to 37 s.", "Our DFT code, HSE06 single point with band energies (8 atoms, 75 k-points, bands at 2 k-points): 45 s on 16 vCPUs (AMD EPYC).", "Our DFT code, r²SCAN DFPT Γ-point phonons, permittivity and Born charges with their ground state (8 atoms, 75 k-points, further k-points of its own for the field's response): 1.9 min on 4 vCPUs (AMD EPYC 9R45).", "pydefect, finite-size charge corrections, 15 runs: 2 to 3 s each on 4 vCPUs (AMD EPYC), summing to 33 s.", "Its runs, timed or not, include those on the perfect crystal, and any on an element, but not those behind its hull of competing phases."]}}